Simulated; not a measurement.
{"fragment": "CH3C(CH2)NCHCNC", "formula": "C6H6N2", "face": "δ-Ni₂Si(100)", "about": "Part of a network of reactions for the thermal atomic layer deposition of Ni2Si on itself. The slab was cut from the crystal at rev-vdW-DF2's lattice (a = 5.016, b = 3.715, c = 7.040 Å), and is 6.9 Å thick, with its lowest 44% of atoms held and Ni outermost. In rev-vdW-DF2 it had the lowest surface energy, by only 1 to 3%, of 57 endings of 9 low-index faces that aren't polar, each in its smallest cell, at chemical potentials midway between those of the film's equilibria with its two neighbouring solids. In rev-vdW-DF2's tests of this slab with Cl, CO and an adatom, a finer k-mesh than the energies' moved an energy of adsorption by up to 0.007 eV (0.5%), a wider cell (where the site was the same) by 0.009 eV (0.7%), and more held layers by 0.07 eV (5.0%), where the percentages are of those energies' mean size. The film is taken to be this form of the crystal, though it may grow in another, or be amorphous.", "method": "Plane-wave PAW DFT. rev-vdW-DF2 made the structures and vibrations, from starts that learned potentials proposed, and r²SCAN+rVV10, optB88-vdW and RPBE are single points on those structures. optB88-vdW is close kin to rev-vdW-DF2, so their agreement shows little, and RPBE has no dispersion, so it binds large fragments too weakly. A star marks what is adsorbed. Each fragment is alone in its cell on a clean face, where a film that grows is crowded and rough. Energies are electronic, with no zero-point energy unless they say so. The slab is Ni48Si24, with its lowest 32 atoms held, in a cell of 1.05 nm² by 25 Å, with a dipole correction. Its k-mesh is 2×2 shifted for structures and 3×3 for energies, which are extrapolated from a Gaussian smearing of 0.2 eV. Each energy had a search for lower electronic states. rev-vdW-DF2's also tested for a magnet, and the other methods have spin only where it found one. Free molecules and solids were relaxed in rev-vdW-DF2 too, in cells and meshes of their own, and each method has one cutoff for them and the slab. Atoms count as bonded within 1.22 times the sum of their covalent radii plus 0.1 Å, and hollows of different stacking aren't told apart. Wavenumbers are with the slab held still, so by the reduced mass the stretch of a bond to one of its atoms is too low, by up to about half where that atom is much the lighter.", "search": "The learned potential PET-MAD relaxed 112 starts, which were made by docking it at random sites. It then tried 96 changes to the lowest. Another learned potential relaxed 144 more starts. DFT relaxed 5 of the proposed structures.", "known_errors": ["Against 9 binding energies of H, O and small molecules on Ru, Rh and Ir, derived from measurements, the mean absolute error was 0.33 eV (29% of the mean size) in rev-vdW-DF2, 0.49 (43%) in r²SCAN+rVV10, 0.33 (29%) in optB88-vdW and 0.29 (25%) in RPBE. In rev-vdW-DF2, all of them were too strong. RPBE's error is mostly that of NH₃ and two alkanes, which it binds too weakly or not at all. In rev-vdW-DF2, 7 differences between them of over 0.2 eV (0.61 on average) were 25% off, and 100% had the right sign. So rev-vdW-DF2 missed our pass mark (0.2 eV and 25%, with differences under 50% off and 85% right in sign). Trends between faces are barely tested. No measured case had a halogen, a precursor or a large ligand, or was on Mo or a compound.", "A random 75 early fragments were searched again, about three times as hard and from another seed. In rev-vdW-DF2 that found a state over 0.1 eV lower (3% of a mean formation energy) in 6 of them, by at most 0.8 eV. The larger ones among them had had about 50 to 65 starts on PET-MAD, where later ones have 112."], "first_starts_that_became_something_else_on_PET-MAD": {"cyclo[C(CH3)CH2C(NC)CHN]*": 3, "CH3C(CH2)NCHC* + CN*": 1, "cyclo[C(CH2)(CH3)N(C)CCHN]*": 1, "cyclo[CCHN(C(CH2)(CH3))CN]*": 1}, "formation_energy_eV": {"reaction": "6 CH4(g) + 2 NH3(g) → CH3C(CH2)NCHCNC* + 12 H2(g)", "rev-vdW-DF2": 7.86, "r²SCAN+rVV10": 8.81, "optB88-vdW": 7.88, "RPBE": 10.51, "range": "2.65 eV, 30% of their mean size (0.95 eV without RPBE)", "signs": "agree"}, "in_rev-vdW-DF2": {"bonded": "C to 2 Ni (×2); C to 1 Ni (×3); N to 1 Ni and 1 Si", "bonds_to_the_slab_Å": {"C1–Ni(s)": [1.9, 1.92], "C3–Ni(s)": [1.97, 2.14], "C4–Ni(s)": [2.1], "N6–Si(s)": [1.95], "N6–Ni(s)": [2.18], "C7–Ni(s)": [2.11], "C8–Ni(s)": [2.03]}, "own_bonds_Å": {"C1–N2": 1.24, "N2–C3": 1.37, "C3–C4": 1.42, "C4–N6": 1.37, "N6–C7": 1.43, "C7–C8": 1.41, "C7–C11": 1.5}, "bader_charge_e": -1.21, "bader_charges_e": {"C1": 0.4, "N2": -1.29, "C3": 0.23, "C4": 0.35, "N6": -1.3, "C7": 0.25, "C8": -0.11, "C11": 0.03}, "work_function_eV": {"clean": 4.95, "with_it": 4.32}, "d_band_centre_of_the_bonded_atoms_when_clean_eV": -1.45, "largest_move_of_a_slab_atom_Å": 0.59, "wavenumbers_cm-1": "83 145 157 188 219 239 278 293 321 329 365 376 402 419 489 500 525 588 733 812 827 856 941 975 1010 1046 1158 1196 1270 1328 1357 1367 1417 1425 1465 1591 2918 2977 3029 3031 3064 3120", "poses_and_their_eV_above_it_on_the_structures_mesh": [["C to 2 Ni (×2); C to 1 Ni (×3); N to 1 Ni and 1 Si", 0.0], ["C to 1 Ni and 1 Si; C to 1 Ni (×3); N to 1 Ni", 0.04], ["C to 2 Ni; C to 1 Si; N to 1 Ni; C to 1 Ni (×2)", 0.13], ["C to 2 Ni (×2); N to 1 Ni; C to 1 Ni (×2)", 0.17], ["C to 1 Ni (×4); N to 1 Si", 0.35]], "structure_Å": "C1 0.00 0.00 1.08; N2 0.84 -0.68 1.70; C3 1.74 -1.59 1.23; C4 1.92 -2.80 1.94; H5 1.45 -3.01 2.90; N6 2.76 -3.72 1.36; C7 2.98 -5.04 1.87; C8 4.32 -5.44 2.03; H9 4.52 -6.37 2.56; H10 5.11 -4.69 2.03; C11 1.83 -5.76 2.54; H12 2.07 -6.82 2.67; H13 0.91 -5.67 1.95; H14 1.65 -5.33 3.54; Ni(s) 0.11 1.19 -0.39; Ni(s) -1.54 -0.57 0.08; Ni(s) 2.71 -1.34 -0.47; Ni(s) 1.06 -3.25 0.08; Si(s) 3.36 -3.55 -0.48; Ni(s) 3.81 -5.84 0.10"}, "run_times": ["a search for a fragment's poses with the learned potential PET-MAD (86 atoms): 885 s on 16 vCPUs (AMD EPYC).", "relaxations with a learned potential, and not DFT (86 atoms): 30 s on one shared H100.", "rev-vdW-DF2 relaxation of a slab, 6 runs (72 to 86 atoms): 23 to 516 s each on 16 vCPUs (AMD EPYC, Intel Xeon).", "rev-vdW-DF2 single point on a slab, with a search for lower electronic states, 4 runs (72 to 86 atoms): 17 to 396 s each on 16 vCPUs (AMD EPYC, Intel Xeon).", "r²SCAN+rVV10 single point on a slab, with a search for lower electronic states, 2 runs (72 to 86 atoms): 100 to 453 s each on 16 vCPUs (AMD EPYC, Intel Xeon).", "optB88-vdW single point on a slab, with a search for lower electronic states, 2 runs (72 to 86 atoms): 37 to 181 s each on 16 vCPUs (AMD EPYC, Intel Xeon).", "RPBE single point on a slab, with a search for lower electronic states, 2 runs (72 to 86 atoms): 30 to 41 s each on 16 vCPUs (AMD EPYC).", "rev-vdW-DF2 force constants of an adsorbate by finite differences in the DFT code, 3 runs (86 atoms): 356 to 652 s each on 16 vCPUs (AMD EPYC)."]}